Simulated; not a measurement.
{"formula": "NpCm2O6", "space_group": "P-3m1", "property": "magnetic ground state among collinear orders", "method": {"name": "r²SCAN", "program": "dft", "known_error": "On compounds of Ce, Yb and the actinides in our tests, it told rightly whether a magnet has a net moment or is an antiferromagnet in 29 of 41, and gave moments to 30 of 43 that have no magnetic order."}, "notes": ["The moments are spins alone, and a site's is that within a sphere whose radius is about 0.4 of its atom's shortest bond.", "A label such as O1 counts that element's sites, in the structure's order.", "The values with spin–orbit coupling rest on a further run, with no atom moved and the spins started along c. All the others leave it out. A small change in an actinide's spin doesn't show that the coupling matters little.", "Nearly all the compounds of Cm from which the hull is built are copies of like elements' compounds, so a missing competing phase is likelier than usual.", "A partly filled 5f shell has several states in r²SCAN, and a calculation can end in one that is up to 0.1 eV per atom above the lowest, with another gap and another ranking of the magnetic orders.", "The moments on neptunium are the spins alone, without the orbital moment, which opposes the spin and is usually as large or larger. The real moments on neptunium, and their order, may be quite different, or they may vanish.", "r²SCAN puts the filled 5f levels of neptunium too high and the empty ones too low, so the real gap may be much wider than r²SCAN's, as it was by 1.5 to 2 eV in our tests of three dioxides.", "The ground state's two gaps alone don't show whether spin–orbit coupling has inverted the bands.", "With spin–orbit coupling a gap in r²SCAN is usually too narrow, unless the bands are inverted, so it needn't be nearer the real one than the gap without."], "caution": "Some of these results are doubtful; see the notes after them.", "structure": {"cell": {"a": 3.907, "c": 9.246}, "sites": [["Np", "1a", 0, 0, 0], ["Cm", "2d", "1/3", "2/3", 0.3385], ["O", "2c", 0, 0, 0.2108], ["O", "2d", "1/3", "2/3", 0.0569], ["O", "2d", "1/3", "2/3", 0.5941]], "relaxed_in": "r²SCAN", "starting_structure": "a guess, made by putting other elements into another crystal's structure, with its cell estimated from like compounds, by learned potentials and a fit to DFT's volumes"}, "values": {"magnetic_order": "antiferromagnetic", "kind_of_order_is_decided_in_this_method": false, "net_moment_μB_per_formula_unit": 0.0, "site_moments_μB": {"Np": [0.94, -0.94], "Cm": [6.33, -6.33], "O1": [0.05, -0.05], "O2": [0.04, -0.04]}, "with_spin_orbit": {"sizes_of_spin_moments_μB": {"Np": 0.87, "Cm": 6.13}}, "without_it_on_the_same_k_points": {"sizes_of_spin_moments_μB": {"Np": 0.94, "Cm": 6.33}}, "list_of_orders_from_another_structure_or_filling": [{"order": "spins opposed in all of the Cm–Cm pairs at 3.76 Å and none of the Cm–Np pairs at 3.84 Å (1.3 μB on Np)", "energy_meV_per_magnetic_atom": -51}, {"order": "the ground state's order (spins opposed in 2/3 of the Cm–Cm pairs at 3.76 Å and 1/3 of the Cm–Np pairs at 3.84 Å)", "energy_meV_per_magnetic_atom": -26}, {"order": "spins opposed in 1/3 of the Cm–Cm pairs at 3.76 Å and 1/3 of the Cm–Np pairs at 3.84 Å", "energy_meV_per_magnetic_atom": -24}, {"order": "parallel spins (1.3 μB on Np)", "energy_meV_per_magnetic_atom": 0}, {"order": "Cm opposed to Np (spins opposed in none of the Cm–Cm pairs at 3.76 Å and all of the Cm–Np pairs at 3.84 Å) (1.2 μB on Np)", "energy_meV_per_magnetic_atom": 33}]}, "ground_state": {"method": "r²SCAN", "program": "dft", "energy_above_hull_meV_per_atom": 0}, "notes_on_the_results": {"notes": ["By their coarse meshes of k-points, the list's energies can be several meV off.", "The magnetic order is undecided, since the lowest states are too close to rank with confidence. One of them has a net moment of 15.0 μB per formula unit, and the values are for another. Spins are opposed in 2/3 of the Cm–Cm pairs at 3.74 Å and in 1/3 of the Cm–Np pairs at 3.86 Å. The spins form (100) layers 1.1 Å apart, three up and three down.", "This is the lowest state found from 12 collinear starts. The list's distances and energies, per Np or Cm atom, are from rougher runs with fewer k-points, on the structure to which parallel spins first relaxed. With the two compared states relaxed and with the full k-points, this state lies 0.4 meV per Np or Cm atom below parallel spins. The order that is lowest in the list was relaxed too, and ended clearly higher. The gap depends on the order: in r²SCAN and on the same k-points, another state, with a net moment of 15.0 μB per formula unit, has a gap that is 0.28 eV narrower. The list leaves out further states, from −22 up. In the list, the states at −26, 0 and +33 are metals.", "Parallel spins gain 52 meV per Np or Cm atom by a distortion that changes the crystal's symmetry, to which an opposed order led, and the comparison allows for that. Much of that gain may come from another filling of the f orbitals, and not from the atoms' moves.", "In its magnetic order, a distortion strains the crystal by up to 3.0% and shifts atoms by up to 0.05 Å, which is averaged out in the structure that is given. Before that averaging, Np has 8 O (2 at 1.95, 2 at 2.21 and 4 at 2.37 Å); Cm has 8 O at 2.31 to 2.60 Å.", "The list is from before parallel spins gained 52 meV per Np or Cm atom, so its differences hold much of that gain, and aren't couplings of the spins."]}}